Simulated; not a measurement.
{"material": "amorphous Ge₄₈Sb₅Se₂₉Te₁₈", "family": "selector and phase-change alloys", "design": {"base": "Ge", "second": "Te", "second_percent": 18, "third": "Sb", "third_percent": 5, "fourth": "Se", "fourth_percent": 29}, "nominal_atomic_percent": {"Ge": 48.0, "Sb": 5.0, "Se": 29.0, "Te": 18.0}, "method": "One cell of this glass, which learned potentials quenched from the melt and DFT then relaxed. One cell's values scatter about the glass's. The melts were cooled under a load, which was chosen to bring six trial glasses near their measured densities. So fast a quench leaves more disorder than a real glass has, and the composition may really crystallise or unmix. VASP then calculated the cells in r²SCAN+rVV10 at one k-point, without spin. A cell counts as relaxed if no force is over 0.15 eV/Å. A learned potential proposes how the ions follow a strain or a field, and directions in which it slides are pinned. That can leave one cell's modulus a fifth too high. The moduli are Voigt's averages, an upper bound. Neighbours are counted within 0.4 Å of the sum of their covalent radii but not across four-membered rings, and their means are over the atoms. The mean bond length averages each kind of bond's median. The formation energy is from the elements' crystals and molecules, whose runs had their own cutoff and k-meshes, with no correction. The electrons' responses are plain r²SCAN's. The spectrum is of independent electrons on a finer mesh, with the empty bands raised by HSE06's shift. Tauc's line is fitted where α is 100,000 to 400,000 per cm. The index is at 1550 nm, from that spectrum alone. The index leaves out the defects' absorption, below the Tauc gap or under 0.25 eV in r²SCAN. A nearly gapless cell's index can be a fifth from the others'.", "check_against_measurements": {"summary": "Against measurements on chalcogenide films and glasses, this method's mean error, and its root-mean-square error in a change, were: density 3% low and 4% (32 cases, and 1 with no value); Young's modulus 14% low and 20% (32 cases); index 7% high and 11% (18 cases); dielectric constant κ 4% high and 24% (8 cases, and 2 with no value); Tauc gap 22% low and 29% (27 cases). Over amorphous materials of all sorts, they were 1% high and 2% for 50 bond lengths, and 1% high and 13% for 53 coordination numbers. Between like materials the Tauc gap did no better than predicting no change. There were too few cases to judge dielectric constant κ. No formation energy or thermal conductivity was compared.", "properties": {"density": {"bar": "met", "least_change_taken_as_resolved": "10%"}, "Young's modulus": {"bar": "missed, with an error in a change of 20%, against a bar of 13% and 44% for predicting no change", "least_change_taken_as_resolved": "22%"}, "refractive index": {"bar": "missed, with an error in a change of 11%, against a bar of 3.5% and 22% for predicting no change", "least_change_taken_as_resolved": "13%"}, "mean bond length": {"bar": "missed, with an error in a change of 2.7% among films, against a bar of 2% and 22% for predicting no change", "least_change_taken_as_resolved": "4%"}, "mean coordination number": {"bar": "missed, with an error in a change of 13% (15% among films), against a bar of 10% and 69% for predicting no change", "least_change_taken_as_resolved": "17%"}}, "failed": {"Tauc gap, between like materials": "an error in a change of 29%, against a bar of 9% and 24% for predicting no change"}}, "atoms_in_the_cell": {"Ge": 48, "Sb": 6, "Se": 29, "Te": 18}, "density_g_per_cm3": 5.124, "youngs_modulus_gpa": 29.322, "mean_coordination": 3.05, "mean_bond_length_angstrom": 2.594, "formation_energy_ev_per_atom": -0.014, "static_dielectric_constant": 25.549, "refractive_index": 4.243, "tauc_gap_ev": 0.516, "bulk_modulus_gpa": 23.073, "shear_modulus_gpa": 11.381, "electronic_dielectric_constant": 14.485, "hse06_gap_between_levels_at_gamma_ev": 0.624, "failures": [], "structure_from_the_learned_potential": {"cubic_cell_side_angstrom": 14.141, "positions_angstrom": {"Ge": [[10.734, 12.867, 0.144], [6.247, 6.741, 13.984], [0.906, 1.572, 10.499], [4.55, 7.138, 9.793], [0.992, 6.784, 3.41], [1.465, 0.848, 2.427], [2.116, 3.678, 9.847], [9.906, 2.568, 4.327], [10.815, 4.139, 0.292], [7.251, 6.614, 5.97], [3.374, 3.085, 2.809], [4.558, 6.602, 1.721], [3.831, 11.625, 2.303], [12.478, 13.574, 12.656], [8.757, 10.296, 6.633], [8.747, 0.574, 7.431], [7.007, 11.922, 9.397], [13.055, 9.66, 2.163], [6.933, 3.182, 0.926], [2.395, 0.358, 5.899], [4.715, 10.026, 7.296], [2.075, 9.133, 11.262], [2.575, 12.337, 9.156], [5.969, 8.374, 2.893], [13.506, 11.378, 12.098], [9.84, 11.531, 12.385], [7.73, 10.57, 11.418], [6.575, 13.563, 13.856], [2.147, 8.573, 1.983], [11.284, 6.048, 3.474], [3.921, 2.226, 6.56], [9.673, 6.131, 7.059], [10.901, 2.847, 9.309], [11.753, 10.692, 8.766], [8.513, 7.63, 13.352], [9.224, 0.923, 9.908], [3.504, 1.755, 13.146], [6.016, 10.322, 13.156], [3.585, 5.524, 13.404], [12.66, 2.117, 7.386], [2.826, 4.449, 6.183], [2.694, 5.798, 11.045], [11.01, 9.456, 5.917], [4.492, 6.336, 6.416], [11.243, 6.244, 10.718], [9.927, 0.865, 1.082], [12.123, 8.297, 4.055], [6.902, 9.995, 1.268]], "Sb": [[5.924, 1.552, 4.893], [6.506, 13.354, 6.728], [13.979, 1.593, 13.021], [13.971, 8.112, 0.158], [4.502, 2.654, 9.135], [13.432, 13.714, 3.577]], "Se": [[9.176, 9.361, 0.754], [13.616, 0.442, 8.977], [4.446, 10.968, 9.703], [2.276, 12.284, 6.789], [4.759, 8.336, 12.788], [5.397, 4.61, 2.857], [8.221, 1.156, 2.691], [4.621, 12.201, 13.08], [5.877, 4.641, 12.829], [7.655, 11.701, 5.11], [13.99, 7.55, 5.351], [1.125, 10.357, 13.372], [7.108, 14.126, 10.604], [12.508, 11.186, 6.432], [5.207, 1.302, 0.763], [2.981, 0.189, 10.353], [3.188, 8.014, 7.776], [1.636, 4.465, 4.092], [8.442, 8.322, 11.072], [7.993, 8.054, 4.137], [9.486, 11.757, 8.394], [3.294, 13.765, 3.697], [11.632, 9.885, 12.13], [0.897, 10.508, 3.106], [0.682, 7.077, 11.266], [10.519, 6.301, 13.166], [10.874, 13.231, 10.787], [0.339, 1.401, 5.34], [5.408, 5.145, 8.424]], "Te": [[2.142, 3.666, 0.424], [11.54, 4.649, 5.721], [4.143, 9.668, 4.214], [12.175, 1.805, 2.216], [9.155, 2.331, 13.195], [13.305, 5.563, 1.856], [9.148, 4.92, 9.437], [9.19, 5.05, 2.282], [12.496, 3.835, 11.132], [0.411, 10.884, 9.699], [6.561, 12.368, 2.209], [0.792, 4.579, 7.812], [7.145, 8.615, 7.891], [1.803, 13.896, 14.073], [11.277, 11.638, 2.361], [7.869, 2.963, 6.395], [10.899, 0.395, 5.956], [11.466, 7.955, 8.02]]}}, "structure_relaxed_by_dft": {"cubic_cell_side_angstrom": 14.183, "positions_angstrom": {"Ge": [[10.806, 12.89, 0.151], [6.211, 6.775, 14.087], [0.989, 1.515, 10.477], [4.507, 7.078, 9.665], [0.942, 6.85, 3.414], [1.472, 0.763, 2.385], [2.141, 3.626, 9.77], [9.931, 2.578, 4.268], [10.814, 4.162, 0.399], [7.327, 6.777, 6.072], [3.372, 3.064, 2.802], [4.551, 6.583, 1.874], [3.749, 11.56, 2.32], [12.559, 13.636, 12.709], [8.691, 10.383, 6.692], [8.786, 0.705, 7.438], [7.076, 12.001, 9.515], [13.014, 9.707, 2.229], [6.967, 3.252, 0.808], [2.402, 0.27, 5.908], [4.641, 10.034, 7.235], [2.064, 9.145, 11.442], [2.514, 12.269, 9.148], [6.129, 8.297, 2.948], [13.541, 11.403, 12.216], [9.899, 11.575, 12.434], [7.828, 10.565, 11.472], [6.733, 13.612, 13.977], [2.039, 8.621, 1.875], [11.209, 6.123, 3.56], [3.893, 2.198, 6.509], [9.724, 6.258, 7.171], [11.1, 2.896, 9.317], [11.684, 10.84, 8.919], [8.515, 7.644, 13.452], [9.349, 1.013, 9.967], [3.58, 1.709, 13.086], [6.089, 10.335, 13.201], [3.632, 5.599, 13.364], [12.777, 2.129, 7.277], [2.764, 4.417, 6.134], [2.751, 5.715, 11.009], [10.986, 9.537, 6.057], [4.495, 6.276, 6.28], [11.217, 6.265, 10.797], [10.029, 0.856, 1.061], [12.081, 8.383, 4.15], [6.934, 10.002, 1.304]], "Sb": [[5.907, 1.492, 4.853], [6.482, 13.518, 6.81], [14.116, 1.596, 13.029], [13.83, 8.127, 0.221], [4.559, 2.658, 9.055], [13.434, 13.755, 3.601]], "Se": [[9.23, 9.452, 0.719], [13.635, 0.481, 8.984], [4.26, 10.787, 9.686], [2.078, 12.259, 6.789], [4.772, 8.38, 12.773], [5.475, 4.49, 2.803], [8.337, 1.131, 2.671], [4.822, 12.318, 12.982], [5.964, 4.676, 12.832], [7.562, 11.797, 5.183], [13.991, 7.575, 5.395], [1.044, 10.373, 13.554], [7.287, 0.043, 10.744], [12.447, 11.316, 6.586], [5.274, 1.318, 0.694], [3.015, 0.062, 10.334], [3.159, 7.949, 7.642], [1.588, 4.493, 4.028], [8.515, 8.293, 11.142], [8.186, 8.184, 4.251], [9.406, 11.954, 8.409], [3.303, 13.745, 3.695], [11.67, 9.909, 12.245], [0.871, 10.513, 3.131], [0.752, 7.013, 11.44], [10.516, 6.285, 13.247], [10.986, 13.301, 10.841], [0.409, 1.429, 5.275], [5.515, 5.085, 8.345]], "Te": [[2.223, 3.642, 0.322], [11.466, 4.688, 5.813], [4.188, 9.599, 4.177], [12.306, 1.804, 2.134], [9.332, 2.316, 13.191], [13.241, 5.552, 1.962], [9.203, 4.876, 9.438], [9.111, 5.137, 2.318], [12.656, 3.945, 11.171], [0.389, 10.837, 9.824], [6.478, 12.392, 2.252], [0.73, 4.544, 7.784], [7.055, 8.762, 8.034], [1.896, 13.871, 14.039], [11.257, 11.732, 2.415], [7.893, 3.038, 6.215], [10.857, 0.405, 5.864], [11.514, 8.068, 8.173]]}}, "run_times": ["melt and quench on a learned NEP in LAMMPS, and an anneal on PET-MAD-S 1.6, 6 runs (99 to 101 atoms): 1,180 to 1,227 s each on 4 vCPUs (AMD EPYC).", "r²SCAN+rVV10 relaxation in VASP, 6 runs (99 to 101 atoms): 572 to 1,329 s each on 16 vCPUs (AMD EPYC, Intel Xeon).", "r²SCAN response to a field in VASP, 4 runs (99 to 101 atoms): 2,928 to 4,942 s each on 16 vCPUs (AMD EPYC).", "r²SCAN+rVV10 force constants in VASP, 4 runs (99 to 101 atoms): 459 to 699 s each on 16 vCPUs (AMD EPYC).", "r²SCAN+rVV10 elastic constants in VASP, 6 runs (99 to 101 atoms): 823 to 1,734 s each on 16 vCPUs (AMD EPYC, Intel Xeon).", "HSE06 levels in VASP, 4 runs (99 to 101 atoms): 119 to 214 s each on 16 vCPUs (AMD EPYC, Intel Xeon).", "r²SCAN optical spectrum in VASP, 4 runs (99 to 101 atoms): 360 to 1,070 s each on 16 vCPUs (AMD EPYC, Intel Xeon)."]}